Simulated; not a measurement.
{"formula": "NaBaP", "space_group": "P-62m", "property": "Seebeck coefficient against doping and temperature", "of": {"carriers": "electrons"}, "method": {"name": "Boltzmann equation at a constant relaxation time, on HSE06's bands with spin–orbit coupling, as our own script fitted them to its levels and r²SCAN's", "program": "The DFT code and BoltzTraP2 26.3.1", "known_error": "In our only tests with gaps over 1 eV in r²SCAN, on three oxides and TiCoSb, whose gaps reach 2.2 eV, it fell short of all 14 measured coefficients, typically by a third."}, "notes": ["BoltzTraP2 interpolated the bands from 63 k-points that symmetry leaves distinct, and misses further points near the edges by about 4 meV.", "Each mass is that of one parabolic band with as many electrons and the same conductivity or Seebeck coefficient.", "The values without an axis are for grains of all orientations side by side.", "While one sign of carrier conducts, the coefficient depends on how the relaxation time changes with energy, and not on its length. The second set of values has scattering in proportion to the density of states, which in doped crystals missed measurements by more, nearly always falling short, and sometimes had the wrong sign.", "The highest power factor is sought among the dopings of 10¹⁷ to 10²¹ per cm³ that give the coefficient the carriers' own sign, and leave the Fermi level within 0.5 eV of the gap.", "Doping only moves the Fermi level in the static crystal's bands, which is crude at 10²¹ per cm³. Phonon drag and polarons are left out, and whether the crystal can be so doped or so heated isn't calculated.", "The remaining notes are on the crystal's structure and ground state.", "The gap in r²SCAN+rVV10 is typically 20 to 30% too narrow, by our tests."], "caution": "Some of these results are doubtful; see the notes after them.", "values": {"net_doping_per_cm3": [1e+18, 1e+19, 1e+20, 1e+21], "seebeck_coefficient_microvolt_per_K": {"300 K": [-373, -188, -65, null], "600 K": [-477, -284, -123, null], "900 K": [-542, -346, -171, -65]}, "seebeck_coefficient_with_scattering_by_density_of_states_microvolt_per_K": {"300 K": [-309, -132, -28, null], "600 K": [-406, -215, -64, null], "900 K": [-465, -270, -99, 1]}, "seebeck_coefficient_by_axis_microvolt_per_K": {"a": {"300 K": [-364, -180, -61, null], "600 K": [-467, -274, -117, null], "900 K": [-534, -339, -166, -68]}, "c": {"300 K": [-380, -195, -68, null], "600 K": [-484, -290, -126, null], "900 K": [-548, -352, -174, -63]}}, "conductivity_over_relaxation_time_1e18_per_ohm_m_s": {"300 K": [0.072, 0.7, 5.8, null], "600 K": [0.063, 0.62, 5.4, null], "900 K": [0.056, 0.56, 5.0, 32]}, "conductivity_over_relaxation_time_by_axis_1e18_per_ohm_m_s": {"a": {"300 K": [0.05, 0.46, 3.4, null], "600 K": [0.04, 0.39, 3.2, null], "900 K": [0.034, 0.34, 2.9, 19]}, "c": {"300 K": [0.12, 1.2, 10, null], "600 K": [0.11, 1.1, 10, null], "900 K": [0.1, 1.0, 9.2, 60]}}, "undoped_seebeck_coefficient_microvolt_per_K": {"900 K": -359}, "undoped_seebeck_coefficient_with_scattering_by_density_of_states_microvolt_per_K": {"900 K": -542}, "undoped_seebeck_coefficient_by_axis_microvolt_per_K": {"a": {"900 K": -451}, "c": {"900 K": -303}}, "undoped_conductivity_over_relaxation_time_1e18_per_ohm_m_s": {"900 K": 0.00026}, "undoped_conductivity_over_relaxation_time_by_axis_1e18_per_ohm_m_s": {"a": {"900 K": 0.00015}, "c": {"900 K": 0.00049}}, "undoped_carriers_of_each_sign_per_cm3": {"900 K": 3200000000000000.0}, "fermi_level_above_the_conduction_band_bottom_eV": {"300 K": [-0.05, 0.03, 0.17, null], "600 K": [-0.15, -0.03, 0.15, null], "900 K": [-0.29, -0.11, 0.11, 0.5]}, "conductivity_mass_in_electron_masses": {"300 K": [0.39, 0.4, 0.49, null], "600 K": [0.44, 0.45, 0.52, null], "900 K": [0.5, 0.51, 0.56, 0.87]}, "seebeck_mass_in_electron_masses": {"300 K": [0.39, 0.4, 0.48, null], "600 K": [0.44, 0.45, 0.5, null], "900 K": [0.49, 0.49, 0.53, 0.74]}, "highest_power_factor_over_relaxation_time_1e10_W_per_m_K2_s": {"300 K": 2.8, "600 K": 8.2, "900 K": 16}, "doping_at_that_power_factor_per_cm3": {"300 K": 3e+19, "600 K": 1e+20, "900 K": 3e+20}, "seebeck_coefficient_at_that_power_factor_microvolt_per_K": {"300 K": -118, "600 K": -123, "900 K": -118}, "gap_of_these_bands_eV": 1.56}, "structure": {"cell": {"a": 7.902, "c": 4.67}, "sites": [["Na", "3f", 0.2417, 0, 0], ["Ba", "3g", 0.5859, 0, 0.5], ["P", "1b", 0, 0, 0.5], ["P", "2c", "1/3", "2/3", 0]], "relaxed_in": "r²SCAN+rVV10", "starting_structure": "a measured one from the Crystallography Open Database"}, "ground_state": {"method": "r²SCAN+rVV10", "program": "dft", "energy_above_hull_meV_per_atom": 0, "magnetic_order": "none"}, "notes_on_the_results": {"notes": ["The bands are r²SCAN's, corrected by a fit to HSE06's own levels at 39 k-points. Near the edges the fit misses a point that is left out of it by about 4 meV, on average.", "The bands have a gap of 1.56 eV, against a gap of 1.24 eV in r²SCAN with spin–orbit coupling.", "Within 0.3 eV of their bottom, the conduction bands have minima at Γ (one valley).", "The undoped values hang on the gap, and the coefficient above all on the assumption that electrons and holes have the same relaxation time. At 900 K they hold only for a perfect crystal, since a real one's defects can outnumber so few carriers. At 900 K the coefficient can be tens of μV/K off, since the sums count no state over 18 kT from the Fermi level. At 300 and 600 K the gap is too wide for the sums to give them.", "A null Seebeck coefficient at one doping is where the Fermi level would lie over 0.5 eV beyond the gap, which wasn't calculated."]}, "run_times": {"this_property": ["r²SCAN single point, 2 runs (9 atoms): 6 s (45 k-points) and 11 s (200 k-points) on 4 vCPUs (AMD EPYC).", "r²SCAN single point with band energies, 2 runs (9 atoms, 45 k-points): 8 s (bands at 3 k-points) and 15 s (bands at 52 k-points) on 4 vCPUs (AMD EPYC).", "r²SCAN+SOC single point with band energies, 3 runs (9 atoms, 45 k-points): from 9 s (bands at 25 k-points) to 19 s (bands at 43 k-points) on 16 vCPUs (AMD EPYC), summing to 42 s.", "r²SCAN+SOC single point with band energies, 2 runs (9 atoms, 45 k-points): 16 s (bands at 4 k-points) and 17 s (bands at 9 k-points) on 4 vCPUs (AMD EPYC).", "Gaussian-process model of a hybrid's correction to the bands, 3 runs: 2 s each on 4 vCPUs (AMD EPYC), summing to 6 s.", "HSE06+SOC single point with band energies, 2 runs (9 atoms, 36 k-points, light settings): 2.6 min (bands at 12 k-points) and 5.7 min (bands at 18 k-points) on 16 vCPUs (AMD EPYC).", "BoltzTraP2, band interpolation and Boltzmann transport (9 atoms, 20 bands, 63 irreducible k-points): 5 s on 4 vCPUs (AMD EPYC).", "BoltzTraP2, band interpolation and search for valleys (9 atoms, 20 bands, 63 irreducible k-points): 3 s on 4 vCPUs (AMD EPYC).", "Together these used 2.5 vCPU-hours."]}}